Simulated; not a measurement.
{"formula": "Hf4NbC5", "space_group": "R-3m", "property": "surface energy and work function", "of": {"face": "(1 0 -1 10)", "termination": "Hf4NbC5, with Hf4NbC5 at 2.30 Å beneath it as cut"}, "method": {"name": "r²SCAN on a slab", "program": "dft", "known_error": "In our r²SCAN tests, work functions were 0.2 eV too low on average and up to 0.7 (37 faces of 16 crystals), and five elements' mean surface energies within 21% of measurement; compounds' are untested."}, "notes": ["The surface stress is rough: in our test on one face of a metal, it went from 0.8 to 1.9 N/m with the mesh and the thickness.", "The cut breaks 26.4 Hf–Hf (3.26 to 3.28 Å), 15.1 Hf–C (2.30 to 2.32 Å), 7.5 Hf–Nb (3.23 Å), 3.8 Nb–C (2.27 Å) and 3.8 Nb–Nb (3.26 Å) bonds per nm², for the two new faces together.", "The slab is bare and stoichiometric. A learned potential (PET-OMat) chose its cut and starting positions, from which r²SCAN relaxed it. A reconstruction may have been missed, and no other thickness was tried.", "The values leave out spin–orbit coupling.", "The remaining notes are on the crystal's structure and ground state.", "Another structure of this formula, one from Alexandria in space group I4/m, lies 5 meV per atom below the crystal."], "values": {"surface_energy_J_per_m2": 1.74, "work_function_eV": 3.81, "tensile_surface_stress_averaged_over_directions_N_per_m": 3.2, "outer_atoms_move_out_from_slab_middle_A": {"C": {"least": -0.07, "greatest": 0.04}, "Hf": -0.07, "Nb": -0.23}}, "structure": {"cell": {"a": 3.256, "c": 39.907}, "sites": [["Hf", "6c", 0, 0, 0.2003], ["Hf", "6c", 0, 0, 0.3992], ["Nb", "3a", 0, 0, 0], ["C", "3b", 0, 0, 0.5], ["C", "6c", 0, 0, 0.0992], ["C", "6c", 0, 0, 0.3015]], "relaxed_in": "r²SCAN", "starting_structure": "a calculated one, made by putting other elements into a structure from the Materials Project or the Crystallography Open Database and relaxing it with the learned potential PET-OMat", "slab": {"atoms": 50, "thickness_A": 11.5, "surface_cell": {"a": 3.26, "b": 16.29, "gamma": 90.0}}}, "ground_state": {"method": "r²SCAN", "program": "dft", "energy_above_hull_meV_per_atom": 7, "magnetic_order": "none"}, "run_times": {"this_property": ["The learned potential PET-OMat, first guess at the structure, which DFT may not use (10 atoms): 8 s on 4 vCPUs (Intel Xeon).", "The learned potential PET-OMat, screening and relaxations of candidate slabs, 3 runs (at most 112 atoms): from 29 s (1 face) to 1.7 min (14 faces) on 16 vCPUs, summing to 3.1 min.", "r²SCAN relaxation in a fixed cell (50 atoms, 36 k-points, cell with vacuum, 6 steps): 6 s on one H100 GPU.", "r²SCAN relaxation in a fixed cell, 3 runs (cell with vacuum): from 24 s (20 atoms, 84 k-points, 5 steps) to 2.4 min (80 atoms, 18 k-points, 6 steps) on 16 vCPUs (AMD EPYC), summing to 4.5 min.", "r²SCAN single point, 2 runs: 6.4 min (10 atoms, 1,972 k-points) and 11 min (50 atoms, 68 k-points, cell with vacuum) on 4 vCPUs (Intel Xeon).", "r²SCAN single point, 6 runs: from 34 s (20 atoms, 170 k-points, cell with vacuum) to 3.0 min (80 atoms, 45 k-points, cell with vacuum) on 16 vCPUs, summing to 8.8 min.", "Together these used 5.5 vCPU-hours and 6 s of an H100.", "These runs were for 4 cuts of its faces together."]}}